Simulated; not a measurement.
{"material": "amorphous Si₅₄Al₃₀Ca₁₆ oxide", "family": "silicate glasses and oxynitrides", "design": {"base": "Si", "second": "Al", "second_percent": 30, "third": "Ca", "third_percent": 16, "fourth": null, "fourth_percent": 0, "nitrogen": 0}, "nominal_atomic_percent": {"Al": 11.15, "Ca": 5.95, "O": 62.83, "Si": 20.07}, "method": "The learned potential PET-MAD-S 1.6 cooled 6 melts of about 100 atoms (starting temperature 3900 to 4400 K) at 86 to 97 K/ps, with its pressure corrected to DFT's, to 45% of their starting temperature, and then to 300 K in a few ps. r²SCAN+rVV10 then relaxed each glass's atoms and volume at 0 K. Springs kept the hot anions from pairing. So fast a quench leaves more disorder than a real glass has, and the composition may really crystallise or unmix. VASP then calculated the cells in r²SCAN+rVV10 at one k-point, without spin. A cell counts as relaxed if no force is over 0.15 eV/Å. A learned potential proposes how the ions follow a strain or a field, and directions in which it slides are pinned. That can leave one cell's modulus a fifth too high. The moduli are Voigt's averages, an upper bound. Neighbours are counted within 1.32 times the cation's usual distance to its three nearest anions, and their means are over the cations. The mean bond length averages each kind of bond's median. The formation energy is from the elements' crystals and molecules, whose runs had their own cutoff and k-meshes, with no correction. The electrons' responses are plain r²SCAN's. The spectrum is of independent electrons on a finer mesh, with the empty bands raised by HSE06's shift. Tauc's line is fitted where α is 30,000 to 200,000 per cm, and no gap is given where it ends well below the cells' lowest transitions. The index is at 633 nm, from ε∞ in a finite field, with that spectrum's dispersion.", "check_against_measurements": {"summary": "Against measurements on dense films and bulk glasses of oxides and oxynitrides, this method's mean error, and its root-mean-square error in a change, were: density 1% low and 5% (45 cases); Young's modulus 18% low and 21% (29 cases); index 1% high and 3% (34 cases); dielectric constant κ 3% low and 37% (76 cases); Tauc gap 13% low and 23% (31 cases, and 1 with no value). Over amorphous materials of all sorts, they were 1% high and 2% for 50 bond lengths, and 1% high and 13% for 53 coordination numbers. No formation energy or thermal conductivity was compared.", "properties": {"density": {"bar": "met", "least_change_taken_as_resolved": "12%"}, "Young's modulus": {"bar": "missed, with an error in a change of 21% (23% among films), against a bar of 11% and 64% for predicting no change", "least_change_taken_as_resolved": "26%"}, "refractive index": {"bar": "missed, with an error in a change of 4.1% among films, against a bar of 3.5% and 19% for predicting no change", "least_change_taken_as_resolved": "7%"}, "dielectric constant κ": {"bar": "missed, with an error in a change of 37% (45% among films), against a bar of 15% and 90% for predicting no change", "least_change_taken_as_resolved": "57%"}, "Tauc gap": {"bar": "missed, with an error in a change of 23%, against a bar of 9% and 39% for predicting no change", "least_change_taken_as_resolved": "26%"}, "mean bond length": {"bar": "missed, with an error in a change of 2.7% among films, against a bar of 2% and 22% for predicting no change", "least_change_taken_as_resolved": "4%"}, "mean coordination number": {"bar": "missed, with an error in a change of 13% (15% among films), against a bar of 10% and 69% for predicting no change", "least_change_taken_as_resolved": "17%"}}}, "density_g_per_cm3": {"mean": 2.575, "standard_error": 0.031, "cells": 6}, "youngs_modulus_gpa": {"mean": 72.505, "standard_error": 2.369, "cells": 6}, "refractive_index": {"mean": 1.554, "standard_error": 0.009, "cells": 4}, "static_dielectric_constant": {"mean": 6.499, "standard_error": 0.284, "cells": 4}, "tauc_gap_ev": {"mean": 6.596, "standard_error": 0.087, "cells": 4}, "mean_coordination": {"mean": 4.405, "standard_error": 0.029, "cells": 6}, "mean_bond_length_angstrom": {"mean": 1.851, "standard_error": 0.005, "cells": 6}, "formation_energy_ev_per_atom": {"mean": -3.112, "standard_error": 0.004, "cells": 6}, "reuss_lower_bound_on_youngs_modulus_gpa": 66.684, "neighbours": {"Al": {"O": {"number": 4.212, "median_distance_angstrom": 1.766}}, "Ca": {"O": {"number": 6.111, "median_distance_angstrom": 2.455}}, "O": {"Al": {"number": 0.741, "median_distance_angstrom": 1.766}, "Ca": {"number": 0.587, "median_distance_angstrom": 2.455}, "Si": {"number": 1.28, "median_distance_angstrom": 1.624}}, "Si": {"O": {"number": 4.0, "median_distance_angstrom": 1.624}}}, "spectrum": {"note": "Near and below the gap it includes the defect states that so fast a quench leaves.", "photon_energy_ev": [5.6, 6.1, 6.6, 7.1, 7.6, 8.1, 8.6, 9.1, 9.6], "epsilon_2": [0.001, 0.012, 0.043, 0.104, 0.216, 0.416, 0.728, 1.074, 1.381]}, "notes_on_the_results": {"remarks": ["HSE06's highest filled and lowest empty levels at Γ, which may be a defect's, lie 5.83, 5.72, 5.60, 5.44 eV apart in the cells. It puts the six levels on each side of the gap 1.17 eV further apart, on average, than r²SCAN does.", "Tauc's line is fitted to the cells' mean r²SCAN spectrum of independent electrons, raised by that much, where α is 30,000 to 200,000 cm⁻¹. α first reaches 10,000 cm⁻¹ at 6.70 eV and 100,000 cm⁻¹ at 8.20 eV.", "The cells' own indices are 1.575, 1.542, 1.564, 1.536, and those cells' mean density is 2.552 g/cm³."]}, "run_times": ["melt and quench on the learned potential PET-MAD-S 1.6 (with VASP's single points, to correct its pressure), 6 runs (97 to 102 atoms): 2,595 to 10,487 s each on 4 vCPUs (AMD EPYC, Intel Xeon).", "r²SCAN+rVV10 relaxation in VASP, 6 runs (97 to 102 atoms): 289 to 814 s each on 16 vCPUs (AMD EPYC, Intel Xeon).", "r²SCAN response to a field in VASP, 4 runs (97 to 102 atoms): 1,074 to 1,796 s each on 16 vCPUs (AMD EPYC, Intel Xeon).", "r²SCAN response to a field in VASP (again, by damped steps, as the Born charges had missed their sum rule), 3 runs (97 to 102 atoms): 1,246 to 2,837 s each on 16 vCPUs (AMD EPYC, Intel Xeon).", "r²SCAN+rVV10 force constants in VASP, 4 runs (97 to 102 atoms): 571 to 1,074 s each on 16 vCPUs (AMD EPYC).", "r²SCAN+rVV10 elastic constants in VASP, 6 runs (97 to 102 atoms): 757 to 1,433 s each on 16 vCPUs (AMD EPYC).", "HSE06 levels in VASP, 4 runs (97 to 102 atoms): 175 to 232 s each on 16 vCPUs (AMD EPYC, Intel Xeon).", "r²SCAN optical spectrum in VASP, 4 runs (97 to 102 atoms): 424 to 773 s each on 16 vCPUs (AMD EPYC, Intel Xeon)."]}